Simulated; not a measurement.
{"formula": "La3Mg2Ga4", "space_group": "C2/m", "property": "optical response and colour of a metal", "method": {"name": "r²SCAN", "program": "dft", "known_error": "In our tests on 21 metals, its reflectance near 633 nm missed the measured one by 4 percentage points in the median, but by 19 to 28 in copper, TiN and AuAl₂, and in an earlier test by 38 in VN."}, "notes": ["The spectrum is that of independent particles, without local fields or spin–orbit coupling. The free electrons' damping isn't calculated, but taken as 0.1 eV. The transitions between bands are smeared by 0.1 eV, and their lifetimes, which would smooth peaks and dips, are left out.", "A reflectance is a flat surface's at normal incidence, and the colour is that of its mirror reflection in daylight. They and ε are means over polarisations. The film is free-standing and has that mean ε, and the sunlight is AM1.5G. The sphere is far smaller than the wavelength, and a value for a range is a mean over photon energy.", "r²SCAN misplaces the f levels of La, so the transitions from or to them are unreliable.", "The lowest plasmon is taken as the first energy at which ε₁ rises through zero with an ε₂ under 2, or under 5 if that zero is sharp. The strongest peak of energy loss can lie far higher. Over 8 eV ε₁ often grazes zero, so the plasmon can be many eV wide, and another zero could have counted. Its energy hasn't been tested against measurement."], "values": {"unscreened_plasma_energy_of_free_electrons_eV": 2.42, "least_unscreened_plasma_energy_over_polarisations_eV": 1.72, "polarisation_of_plasmon_and_onset": "in the direction in which the crystal conducts best", "lowest_plasmon_eV": 12.41, "interband_onset_eV": null, "reflectance_percent": {"450 nm": 54, "550 nm": 54, "633 nm": 52, "650 nm": 52}, "permittivity_at_633_nm": {"ε1": 4.2, "ε2": 22}, "interband_ε2": {"0.5 eV": 52, "0.75 eV": 30, "1 eV": 22, "1.25 eV": 23, "1.5 eV": 24, "2 eV": 22, "3 eV": 13, "5 eV": 6.8}, "colour_CIELAB": {"L*": 78, "a*": -1, "b*": 0, "C*": 1}, "sunlight_absorbed_by_an_opaque_piece_percent": 46, "daylight_through_a_10_nm_film_percent": 21, "width_of_hyperbolic_range_eV": 0.0, "absorption_of_a_small_sphere_in_water_um2_per_um3": {"400 to 700 nm": 15, "700 to 1350 nm": 5.4}, "mean_interband_ε2_from_800_to_2500_nm": 28}, "structure": {"cell": {"a": 11.58, "b": 4.566, "c": 9.003, "beta": 107.16}, "sites": [["La", "2a", 0, 0, 0], ["La", "4i", 0.3677, 0, 0.3055], ["Mg", "4i", 0.3277, 0, 0.6575], ["Ga", "4i", 0.0747, 0, 0.4152], ["Ga", "4i", 0.2831, 0, 0.9445]], "relaxed_in": "r²SCAN", "starting_structure": "a calculated one from the Alexandria database"}, "ground_state": {"method": "r²SCAN", "program": "dft", "energy_above_hull_meV_per_atom": 72, "magnetic_order": "none"}, "notes_on_the_results": {"notes": ["The free electrons' plasma energy is 2.42 eV (3.0 along b, 2.4 at 8° from a and 1.7 nearly perpendicular to the ab plane). The plasmon is given for light polarised in the direction in which the crystal conducts best. That polarisation's ε₁ first rises through zero at 1.04 eV, but with an ε₂ of 17 that is too damped to count as a plasmon. The lowest zero that is sharp, or has little loss, is the plasmon at 12.41 eV.", "For light polarised in the direction in which the crystal conducts best, the ε₂ of the transitions between bands is already over 1 at 0.3 eV, the lowest energy that is looked at, so no onset is given. A clear window, in which it stays under 1 just above the plasmon, is looked for only where the plasmon lies under 5 eV.", "At 633 nm, depending on the polarisation, the reflectance runs from 49 to 55%, a contrast of 6 points.", "The absorption of a small sphere of it in water has no strong, clear peak between 0.5 and 5 eV, but rises to 81 μm² per μm³ by 5 eV. The sphere's plasmon needs ε₁ near −3.5 and a small ε₂.", "From 0.3 eV, the lowest energy that is looked at, to 1.04 eV, ε₁ is negative for one polarisation and positive for another, and that is the widest of several such stretches. But to count as hyperbolic it has to be larger in size than ε₂ in both, and no such range is 0.05 eV wide. Within that stretch it comes nearest at 0.68 eV, where ε is −19 + 38i along b and 20 + 31i at 4° from c."]}, "run_times": {"this_property": ["r²SCAN single point with independent-particle optics (9 atoms, 288 k-points, 144-point k-mesh for the optics, 154 bands, k·p interpolation between the k-points): 2.4 min on 4 vCPUs (AMD EPYC)."]}}